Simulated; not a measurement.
{"formula": "ErAl3(BO3)4", "space_group": "R32", "property": "second-order optical susceptibility", "method": {"name": "r²SCAN perturbation theory to third order, for the electrons at low frequency with the ions held", "program": "Our DFT code, with our own scripts for the figures over directions", "known_error": "In our tests on 17 crystals with gaps over 1.5 eV in r²SCAN, a main entry was typically 15% from the one measured with infrared light and at worst 3 times it, in NaNO₂, and small entries were far rougher."}, "notes": ["The response has local fields but no excitons, and keeps r²SCAN's own gap, which is about 6.5 eV on its k-mesh, though a mesh can miss the band edges.", "d is half of χ⁽²⁾, in Voigt's notation with x along a and z along c. Symmetry, and Kleinman's at low frequency, gives the entries that aren't listed, and all change sign in the inverted crystal.", "A powder's d is Kurtz and Perry's root mean square over orientations, which ignores phase matching. The largest d is a size, without its sign.", "The tests that give the known error had no compound of Er.", "The remaining notes are on the crystal's structure and ground state.", "Er is calculated as trivalent, with its 4f electrons held in the core, so their moment and levels are left out. Its PAW file is pslibrary's, regenerated with an added f projector that was set by agreement with VASP.", "The gap in r²SCAN is usually too narrow, but the 4f levels that are left out, above all Pr's and Tb's, can really lie inside a wide gap, and make the real one narrower still."], "structure": {"cell": {"a": 9.269, "c": 7.2}, "sites": [["Er", "3a", 0, 0, 0], ["Al", "9d", 0.5556, 0, 0], ["B", "3b", 0, 0, 0.5], ["B", "9e", 0.4435, 0, 0.5], ["O", "9e", 0.5918, 0, 0.5], ["O", "9e", 0.8512, 0, 0.5], ["O", "18f", 0.0328, 0.2159, 0.1867]], "relaxed_in": "r²SCAN", "starting_structure": "a measured one from the Crystallography Open Database"}, "values": {"powder_d_pm_per_V": 1.2, "largest_d_with_pump_and_harmonic_polarised_alike_pm_per_V": 1.73, "light_polarised_for_that_d": "along a", "d_pm_per_V": {"d11": 1.73}, "refractive_indices_for_light_polarised": {"across c": 1.777, "along c": 1.704}, "miller_ratio_pm_per_V": 0.134}, "ground_state": {"method": "r²SCAN", "program": "our DFT code", "energy_above_hull_meV_per_atom": 0, "magnetic_order_without_4f_moments": "none"}, "notes_on_the_results": {"notes": ["Miller's ratio is the powder's d over the cube of the mean linear susceptibility. The run bounds its own numerical error at 0.02 pm/V in an entry of d."]}, "run_times": {"this_property": ["Our DFT code, r²SCAN DFPT Raman tensors and χ⁽²⁾ with their ground state (20 atoms, 3×3×3 k-mesh, 4×4×4 k-mesh for the field's response in a reduced basis): 6.1 min on 16 vCPUs (Intel Xeon)."]}}